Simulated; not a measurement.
{"material": "amorphous La₂O₃", "defect": "interstitial F", "method": "These results are calculated by density functional theory, in the hybrid HSE06 unless a key names another functional. The film is modelled by 6 periodic cells, with no surface, which were chosen from 9 for a low energy and a wide gap. First the learned potential PET-MAD-S 1.6 quenched them from the melt at about 400 K/ps, with springs to keep hot anions from pairing. r²SCAN then aged each by keeping whichever of over 100 local disturbances lowered it, and r²SCAN+rVV10 relaxed it to zero stress. Plain r²SCAN then relaxed its atoms once more. Each site is a random hollow of a cell. The film only relaxes about the defect, and isn't melted or annealed with it, so an impurity that was there during growth may be bonded otherwise. The search can move the defect by a bond or more, and to another place at each charge. Our plane-wave PAW DFT code relaxed each charge at fixed volume and spin, first in r²SCAN (500 eV) from distorted starts and from the neighbouring charges' structures, and then in HSE06 (450 eV) from the best of those, at Γ. Spin–orbit coupling and zero-point motion are left out. Charged cells have Kumagai and Oba's correction, and vertical levels that of Gake et al., both in our own code, with the film's dielectric constants from perturbation theory in r²SCAN, at Γ in one to three of its cells.", "known_error": "In our tests, mostly on vacancies, H and main-group guests in oxides and nitrides, a site's thermodynamic level in HSE06 moved by 0.05 eV in VASP at the same structures (root mean square), by 0.2 in a cell four times as large, and by 0.2 with 60% more starts, which moved a mean of six sites by 0.1. Most hardly moved, and a few by 1 eV or more. Those starts moved HSE06's vertical levels by 0.4 eV, and formation energies in both HSE06 and r²SCAN by 0.2, apart from two sites in Si₃N₄. Where we compared them, HSE06's gaps of such cells lay from about 1.5 eV under measured ones (SiO₂ and AlN) to about 1 over (Nb₂O₅), so whether a level near an edge is in a real film's gap isn't settled.", "check_against_measurements": "In HSE06, eleven vertical levels in amorphous oxides were 0.9 eV from measured absorption, photoemission and detrapping energies (root mean square), which misses our bar of 0.6, though an absorption also has the attraction that these leave out. The error in a change was 1.2 eV, against 2.1 for predicting none. HSE06's thermodynamic levels in two silicate glasses failed against redox potentials in melts: under 80% of pairs were in order, and changes were worse than predicting none. A melt compensates each charge and these cells don't, and the errors follow the defect's charge, by about 1 eV for each unit.", "definitions": "A level is the Fermi level at which two relaxed charges are equal in energy, whatever barrier lies between them. A vertical level keeps the atoms of its first charge, and has no attraction between electron and hole. Each method's edges are its own highest filled and lowest empty levels of the same cell with nothing added. They can be tail states, and they and the film's own traps can lie on the miscoordinated atoms that a fast quench leaves. U is the level at which a charge gains an electron less that at which it loses one. It is given only at sites where every carrier is on or beside the defect, so its mean needn't be the difference of the mean levels. A carrier counts as spread if under about half of it lies in a sphere of 15 atoms' volume. So small a cell can't hold a shallow, hydrogen-like state. A state with no unpaired electron is spin-restricted. Each method has its own state of each charge, which is the lowest that it found, except that one with a spread carrier has to be 0.7 eV lower to count, and one with a carrier trapped elsewhere 0.5 eV. Charges that weren't tried can be lower, as the film itself can trap further carriers. A bond is any contact within 0.45 Å of the covalent radii's sum that no third atom bridges at over 80°. Formation energies have the Fermi level at the method's own valence edge, and exchange atoms with F₂ molecules. They leave out what the glass itself gained, where undoing the defect shows a gain.", "charges_tried": ["0", "−1"], "sites": 6, "levels": [{"charges": "0/−1", "above_valence_edge_in_hse06_ev": {"mean": 0.75, "standard_deviation": 0.23, "sites": 6}, "below_conduction_edge_in_hse06_ev": {"mean": 4.01, "standard_deviation": 0.19, "sites": 6}, "above_valence_edge_by_site_in_hse06_ev": [1.14, 0.63, 0.51, 0.68, 0.92, 0.63], "above_valence_edge_where_all_carriers_are_on_or_beside_the_defect_in_hse06_ev": {"mean": 0.61, "standard_deviation": 0.07, "sites": 4}, "above_valence_edge_in_r2scan_ev": {"mean": 0.15, "standard_deviation": 0.21, "sites": 6}, "notes_on_hse06": ["At 4 of the 6 sites the spin changes on the atoms beside the F, and hardly on the F itself.", "At 2 of the 6 sites a carrier lies mainly on the film's atoms beyond the defect's first neighbours at charge 0, in a trap that the film has anyway or that the defect made."]}], "vertical_levels": [{"from_charge": "0", "to_charge": "−1", "above_valence_edge_in_hse06_ev": {"mean": 2.29, "standard_deviation": 0.2, "sites": 4}, "below_conduction_edge_in_hse06_ev": {"mean": 2.44, "standard_deviation": 0.24, "sites": 4}, "above_valence_edge_by_site_in_hse06_ev": [null, 2.48, 2.3, 2.02, null, 2.38], "notes_on_hse06": ["At 2 of the 6 sites there is no value, as a carrier lay away from the defect, the orbital nearest the gap wasn't the defect's, the changed state wasn't found on it, or a calculation failed. The mean leaves such sites out."]}], "states_in_hse06": [{"charge": "0", "sites_by_where_its_carriers_lie": {"on or beside the defect": 4, "some trapped elsewhere in the film": 2}, "sites_where_it_is_the_lowest_of_the_charges_tried_somewhere_in_the_gap": 6, "sites_by_unpaired_electrons": {"1": 6}, "sites_by_element_with_most_spin": {"O": 6}, "the_guests_spin_and_bonds_are_of": "the 4 of these sites with no carrier elsewhere", "spin_on_the_added_F_where_the_state_has_unpaired_electrons": {"mean": 0.02, "standard_deviation": 0.02, "sites": 4}, "bonds_of_the_added_F": {"La": {"mean_number": 4.0, "mean_length_angstrom": 2.68}}, "formation_energy_in_hse06_ev": {"mean": -2.44, "standard_deviation": 0.52, "sites": 6}, "formation_energy_in_r2scan_ev": {"mean": -2.77, "standard_deviation": 0.5, "sites": 6}}, {"charge": "−1", "sites_where_it_is_the_lowest_of_the_charges_tried_somewhere_in_the_gap": 6, "sites_by_unpaired_electrons": {"0": 6}, "bonds_of_the_added_F": {"La": {"mean_number": 4.2, "mean_length_angstrom": 2.63}}, "formation_energy_in_hse06_ev": {"mean": -1.68, "standard_deviation": 0.44, "sites": 6}, "formation_energy_in_r2scan_ev": {"mean": -2.62, "standard_deviation": 0.45, "sites": 6}}], "film": {"cells": 6, "atoms_in_a_cell": {"La": 42, "O": 63}, "atoms_of_all_its_cells_by_number_of_bonds_in_r2scan": {"La": {"5": 21, "6": 139, "7": 86, "8": 6}, "O": {"3": 15, "4": 277, "5": 82, "6": 4}}, "density_in_r2scan_rvv10_g_per_cm3": 6.2, "static_dielectric_constant_in_r2scan": 27.33, "electronic_dielectric_constant_in_r2scan": 4.31, "gap_in_hse06_ev": 4.76, "gap_in_r2scan_ev": 3.74, "cells_found_to_trap_one_hole_stably_with_nothing_added_in_hse06": "6 of 6", "level_of_that_hole_above_valence_edge_in_hse06_ev": {"mean": 0.87, "standard_deviation": 0.08, "sites": 6}, "cells_found_to_trap_one_electron_stably_with_nothing_added_in_hse06": "6 of 6", "level_of_that_electron_above_valence_edge_in_hse06_ev": {"mean": 4.09, "standard_deviation": 0.18, "sites": 6}}, "run_times": ["a batch of r²SCAN relaxations in our DFT code, 78 runs (105 to 106 atoms): 15 to 1,251 s each on 16 vCPUs (AMD EPYC, Intel Xeon).", "a batch of HSE06 relaxations in our DFT code, 27 runs (2 to 106 atoms): 12 to 834 s each on 16 vCPUs (AMD EPYC).", "a batch of HSE06 single points in our DFT code, 4 runs (106 atoms): 44 to 56 s each on 16 vCPUs (AMD EPYC)."]}